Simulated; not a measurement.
{"formula": "GeSi2P4", "space_group": "P-42m", "property": "relaxed structure and formation energy", "method": {"name": "r²SCAN", "program": "dft", "known_error": "On compounds other than oxides and halides in our tests, it missed measured formation enthalpies by 0.06 eV per atom and volumes by 1.6% on average. Its competing phases and elements may have used any of our builds. Put on one zero, their energies agreed within 0.13 meV per atom in nine of ten, but about one magnetic run in fifty ended in another state."}, "notes": ["A learned potential took the relaxation's first steps, and DFT finished it. No distortion of lower symmetry was looked for, except any that an order of spins or orbitals brings, so the crystal may be unstable against one.", "The hull is built from a list of measured and predicted phases of these elements, in the same method. Most of those were relaxed by a learned potential and then loosely by DFT, which in a few left the potential's cell as it was.", "Our list of phases has no other structure of this formula, so none was compared."], "caution": "Some of these results are doubtful; see the notes after them.", "structure": {"cell": {"a": 5.097, "c": 5.192}, "sites": [["Ge", "1a", 0, 0, 0], ["Si", "2f", 0.5, 0, 0.5], ["P", "4n", 0.2785, 0.2785, 0.2343]], "relaxed_in": "r²SCAN", "before_relaxation": {"source": "a calculated one from the Alexandria database", "space_group": "P-42m", "cell": {"a": 5.11, "c": 5.219}, "sites": [["Ge", "1a", 0, 0, 0], ["Si", "2f", 0.5, 0, 0.5], ["P", "4n", 0.2818, 0.2818, 0.233]]}}, "values": {"formation_energy_eV_per_atom": -0.084, "energy_above_hull_meV_per_atom": 51, "cohesive_energy_eV_per_atom": 3.91, "band_gap_eV": 0.0, "states_at_fermi_level_per_eV_per_atom": 0.009, "unenhanced_sommerfeld_coefficient_mJ_per_K2_per_mol_of_atoms": 0.02, "density_g_per_cm3": 3.11, "volume_Å3_per_atom": 19.27, "magnetic_order": "none", "dimensions_of_bonding": 3, "is_polar": false, "nearest_neighbours_Å": {"Si–P": 2.28, "Ge–P": 2.35}, "neighbours": {"Ge": "4 P at 2.35 Å [GeP₄ tetrahedron, angles 106 to 118°]", "Si": "4 P at 2.28 Å [SiP₄ tetrahedron, angles 103 to 121°]", "P": "2 Si at 2.28 Å and 1 Ge at 2.35 Å"}, "shortest_distances_of_other_pairs_Å": {"Si–Si": 3.6, "Ge–Si": 3.64}, "lowest_mixture_of_other_formulas": [{"formula": "SiP2", "space_group": "Pbam", "share_of_atoms": 0.857, "formation_energy_eV_per_atom": -0.158, "structure_is_from": "the Materials Project"}, {"formula": "Ge", "share_of_atoms": 0.143}], "energy_above_that_mixture_meV_per_atom": 51}, "notes_on_the_results": {"notes": ["The states at the Fermi level are averaged over about 0.1 eV. The mesh of k-points doesn't resolve so few, so they and the Sommerfeld coefficient are only rough.", "Through its 4 P, Ge shares corners with 8 Si. Through its 4 P, Si shares corners with 4 Ge and 4 Si (Si–P–Si 105°).", "The formation energy is relative to diamond Ge, diamond Si and black P (measured enthalpies usually start from red P or else from white P, which lies higher).", "No moments survive from a start with parallel spins.", "Any gap is under 0.05 eV, as the valence and conduction bands touch or nearly do. They are at most 0.01 eV apart.", "Its bands, in r²SCAN, touch or overlap only slightly, and that functional can close a real gap."]}, "run_times": {"relaxation_and_ground_state": ["The learned potential PET-MAD, first guess at the structure, which DFT may not use (7 atoms): 15 s on 4 vCPUs (AMD EPYC).", "r²SCAN single point, 4 runs (7 atoms): from 7 s (250 k-points, light settings) to 15 s (250 k-points, spin-polarised, light settings) on 4 vCPUs (AMD EPYC), summing to 45 s.", "r²SCAN relaxation (7 atoms, 250 k-points, 6 steps): 16 s on 4 vCPUs (AMD EPYC).", "r²SCAN single point with band energies, 2 runs (7 atoms, 320 k-points): 9 s (bands at 6 k-points) and 19 s (bands at 168 k-points) on 4 vCPUs (AMD EPYC).", "r²SCAN single point with band energies (7 atoms, 320 k-points, bands at 484 k-points): 15 s on 16 vCPUs (AMD EPYC).", "Together these used 11 vCPU-minutes."]}}